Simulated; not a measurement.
{"formula": "Sr2DyRuO6", "space_group": "P2_1/c", "property": "surface energy and band edges", "of": {"face": "(0 1 0)", "termination": "O, with O at 0.18 Å and Sr at 1.14 Å beneath it as cut"}, "method": {"name": "r²SCAN on a slab, with HSE06 for the band edges that are marked so", "program": "our DFT code", "known_error": "Magnets with a gap are untested, and on ten faces of other crystals ionisation energies were on average 0.8 eV too low in r²SCAN and 0.4 eV off in HSE06, and up to 1.7 and 1.1 too low."}, "notes": ["The slab was started in the crystal's magnetic order, and no other was tried at the face.", "The band edges are the crystal's own, and leave out the face's states in the gap.", "The moments are sizes, for each element's outermost atoms, however deep those lie. Each is within a sphere whose radius is about 0.4 of its atom's shortest bond, so a change in that bond at the face changes the value by that alone.", "The cut breaks 12.7 Sr–O (2.65 to 2.78 Å), 4.2 Dy–O (2.22 Å) and 4.2 Ru–O (1.96 Å) bonds per nm², besides 4.2 Sr–O (3.24 Å) contacts, for the two new faces together.", "The slab's atoms weren't shaken in DFT, so any distortion that orders the orbitals at the face may have been missed. In our tests with a U on six faces whose ions have a choice of orbitals, shaking lowered two surface energies, by 12 and 23%.", "The band edges leave out the 4f levels of Dy, which may really lie in the gap and set the ionisation energy or the affinity.", "The slab is bare and stoichiometric. A learned potential (PET-OMat) chose its cut and starting positions, from which r²SCAN relaxed it, with its middle held. A reconstruction may have been missed.", "The remaining notes are on the crystal's structure and ground state.", "Dy is calculated as trivalent, with its 4f electrons held in the core, so their moment and levels are left out. Its PAW file is pslibrary's, regenerated with an added f projector that was set by agreement with VASP.", "r²SCAN can choose the wrong magnetic order, or give one to a crystal that really has none."], "caution": "The crystal's structure or ground state is in some doubt; see the notes after the results.", "structure": {"cell": {"a": 5.767, "b": 5.808, "c": 9.972, "beta": 124.99}, "sites": [["Sr", "4e", 0.2583, 0.0336, 0.7508], ["Dy", "2a", 0, 0, 0], ["Ru", "2d", 0.5, 0, 0.5], ["O", "4e", 0.1945, 0.0174, 0.2667], ["O", "4e", 0.2693, 0.6998, 0.0375], ["O", "4e", 0.3423, 0.2301, 0.0392]], "relaxed_in": "r²SCAN", "starting_structure": "a calculated one from the Materials Project", "slab": {"atoms": 60, "thickness_A": 17.4, "surface_cell": {"a": 5.77, "b": 8.17, "gamma": 90.3}}}, "values": {"surface_energy_J_per_m2": 1.33, "ionisation_energy_eV": 5.56, "electron_affinity_eV": 4.46, "ionisation_energy_hse06_eV": 6.55, "electron_affinity_hse06_eV": 4.17, "gap_at_face_eV": 0.86, "filled_surface_states_above_valence_top_eV": 0.24, "tensile_surface_stress_averaged_over_directions_N_per_m": 0.4, "outer_atoms_move_out_from_slab_middle_A": {"O": -0.35}, "moment_within_spheres_of_topmost_atoms_μB": {"Ru": 1.37}, "their_moment_within_spheres_in_the_crystal_μB": {"Ru": 1.6}}, "ground_state": {"method": "r²SCAN", "program": "our DFT code", "energy_above_hull_meV_per_atom": 0, "magnetic_order_without_4f_moments": "antiferromagnetic"}, "notes_on_the_results": {"notes": ["The remaining notes are on the crystal's structure and ground state.", "Without a U, the gap in r²SCAN of a compound with moments on an open d shell can be several times too narrow.", "The ground state leaves out spin–orbit coupling, which is strong on Ru, and can change or remove the moments, and with them the order and any gap."]}, "run_times": {"this_property": ["The learned potential PET-OMat, first guess at the structure, which DFT may not use (20 atoms): 8 s on 4 vCPUs (AMD EPYC).", "The learned potential PET-OMat, screening and relaxations of candidate slabs, 3 runs (at most 96 atoms): from 73 s (1 face) to 4.7 min (14 faces) on 16 vCPUs, summing to 7.3 min.", "Our DFT code, r²SCAN single point, 14 runs (spin-polarised): from 9 s (20 atoms, 48 k-points) to 1.8 min (60 atoms, 12 k-points, cell with vacuum) on 16 vCPUs, summing to 9.8 min.", "Our DFT code, r²SCAN relaxation in a fixed cell, 6 runs (spin-polarised, cell with vacuum): from 40 s (40 atoms, 6 k-points, 6 steps) to 2.1 min (60 atoms, 16 k-points, 6 steps) on 16 vCPUs, summing to 6.3 min.", "Our DFT code, r²SCAN single point with band energies, 4 runs (spin-polarised): from 9 s (20 atoms, 30 k-points, bands at 1 k-point) to 7.9 min (60 atoms, 12 k-points, bands at 29 k-points, cell with vacuum) on 16 vCPUs, summing to 13 min.", "Our DFT code, HSE06 single point with band energies (20 atoms, 30 k-points, bands at 5 k-points, spin-polarised): 5.2 min on 16 vCPUs (AMD EPYC).", "Our DFT code, HSE06 single point, 3 runs (40 atoms, spin-polarised, cell with vacuum): from 16 min (9 k-points) to 30 min (6 k-points) on 16 vCPUs, summing to 72 min.", "Together these used 30 vCPU-hours.", "These runs were for 3 cuts of its faces together."]}}